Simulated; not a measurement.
{"formula": "Ta2Cr4Zn3N3", "space_group": "C2/c", "property": "plasma frequency and Fermi velocity", "method": {"name": "r²SCAN", "program": "The DFT code and BoltzTraP2 26.3.1", "known_error": "In our tests on 28 metals, its plasma frequencies missed the measured ones by 13% in the median and were mostly too high, most of all in the magnets Fe and FeSn, at 1.7 and 2.6 times the measured."}, "notes": ["BoltzTraP2 interpolated the bands from 523 irreducible k-points. The sums over the Fermi surface are at 300 K, without spin–orbit coupling. The plasma frequency is Drude's, unscreened. All electrons are taken to have one mean free path λ, which isn't calculated. Correlations that make electrons heavier are left out.", "These are the figures of the magnetic order that is given, and can change much with that order.", "The remaining notes are on the crystal's structure and ground state.", "r²SCAN can give a metal moments that are too large, or that the real one lacks, and can choose the wrong order.", "r²SCAN puts the magnetic metals Cr, Fe and Co too low in energy beside many of their compounds, so this crystal's energy above the hull may be too high."], "values": {"plasma_frequency_eV": 1.54, "rms_fermi_velocity_1e5_m_per_s": 1.64, "resistivity_times_mean_free_path_1e-16_ohm_m2": 36.3, "lowest_plasma_frequency_eV": 0.92, "highest_plasma_frequency_eV": 1.83, "resistivity_times_mean_free_path_along_best_axis_1e-16_ohm_m2": 26.1, "resistivity_times_mean_free_path_along_worst_axis_1e-16_ohm_m2": 102}, "structure": {"cell": {"a": 8.673, "b": 5.014, "c": 13.117, "beta": 102.78}, "sites": [["Ta", "8f", 0.0432, 0.0837, 0.8795], ["Cr", "8f", 0.1091, 0.4197, 0.0783], ["Cr", "8f", 0.2227, 0.4146, 0.4216], ["Zn", "4e", 0, 0.4307, 0.25], ["Zn", "8f", 0.2425, 0.1593, 0.2492], ["N", "4c", 0.25, 0.25, 0], ["N", "8f", 0.0784, 0.2352, 0.4999]], "relaxed_in": "r²SCAN", "starting_structure": "a calculated one from the Open Quantum Materials Database"}, "ground_state": {"method": "r²SCAN", "program": "dft", "energy_above_hull_meV_per_atom": 163, "magnetic_order": "antiferromagnetic"}, "notes_on_the_results": {"notes": ["The plasma frequency is 1.83 eV along b, 1.70 along a and 0.92 normal to the ab plane, with a root mean square of 1.54. On their own k-mesh, these sums have 0.39 states per eV and atom at the Fermi level.", "The resistivity times λ is 26.1 × 10⁻¹⁶ Ω m² along b, 29.0 along a and 102 normal to the ab plane, with a harmonic mean of 36.3."]}, "run_times": {"this_property": ["r²SCAN single point with band energies, 5 runs (24 atoms, 363 k-points, spin-polarised): from 2.7 min (bands at 86 k-points) to 7.9 min (bands at 523 k-points) on 16 vCPUs (Intel Xeon), summing to 22 min.", "BoltzTraP2, band interpolation and Boltzmann transport, 3 runs (24 atoms, 16 bands): from 4 s (86 irreducible k-points) to 6 s (523 irreducible k-points) on 4 vCPUs (Intel Xeon), summing to 14 s.", "Together these used 5.8 vCPU-hours."]}}